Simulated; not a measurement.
{"formula": "LiMg3(PO4)(P2O7)", "space_group": "Pnma", "property": "orbital make-up of the electronic states", "method": {"name": "r²SCAN, with Löwdin's projections of the states", "program": "our DFT code", "known_error": "In our tests on 61 crystals, our DFT code and VASP agreed within 0.05 eV on a centre and 1 point on a share nine times in ten, but another choice of orbitals often changes a share by 10 to 60% of itself, and typically moves a centre by 0.1 eV, or by 0.3 for an early metal's d and 0.7 for a metal's p."}, "notes": ["Our DFT code projects the states on free atoms' orbitals, made orthogonal by Löwdin's method, and our own script averages over energy, so counts and shares are approximate.", "A shell's centre is the mean energy of the middle 80% of its filled states, over all its element's atoms, and its marks are the means around their 10% and 90% points. Its count includes its share of the bonds, so a formally empty shell has one too.", "What a shell has below the lowest energy that is counted, as in the 2s bands of N, O and F, is left out, so its count can be short.", "Energies are from the valence-band top, and states are counted down to −12 eV. A shell may have gaps between its marks, so its centre is a mean and needn't be a level. Weight in a distant band can pull a mark far out, and the centre too.", "The shares of the highest filled and the lowest empty state are means over any states that are degenerate with them. Those within 0.3 eV can differ, since a flatter band nearby can outweigh that state.", "The remaining notes are on the crystal's structure and ground state.", "The gap in r²SCAN is typically 20 to 30% too narrow, by our tests."], "caution": "Some of these results are doubtful; see the notes after them.", "structure": {"cell": {"a": 9.057, "b": 10.596, "c": 8.279}, "sites": [["Li", "4c", 0.1882, 0.25, 0.0233], ["Mg", "4a", 0, 0, 0], ["Mg", "8d", 0.0445, 0.0904, 0.3591], ["P", "4c", 0.3507, 0.25, 0.289], ["P", "8d", 0.2124, 0.1087, 0.7136], ["O", "4c", 0.1819, 0.25, 0.3083], ["O", "4c", 0.2607, 0.25, 0.6618], ["O", "4c", 0.391, 0.25, 0.1064], ["O", "8d", 0.076, 0.6319, 0.8563], ["O", "8d", 0.0997, 0.063, 0.5889], ["O", "8d", 0.1508, 0.1156, 0.8827], ["O", "8d", 0.1482, 0.5291, 0.2007]], "relaxed_in": "r²SCAN", "starting_structure": "a measured one from the Crystallography Open Database"}, "values": {"filled_shells": {"P 3p": {"electrons_per_atom": 1.1, "centre_eV": -4.98, "lower_mark_eV": -7.6, "upper_mark_eV": -2.6}, "O 2p": {"electrons_per_atom": 5.2, "centre_eV": -2.67, "lower_mark_eV": -6.1, "upper_mark_eV": -0.4}}, "shares_within_0.3_eV_of_the_valence_band_top_percent": {"O 2p": 98, "the rest": 1}, "shares_within_0.3_eV_of_the_conduction_band_bottom_percent": {"O 2p": 3, "P 3p": 1, "the rest": 96}, "shares_of_the_highest_filled_state_percent": {"O 2p": 99, "the rest": 1}, "shares_of_the_lowest_empty_state_percent": {"P 3p": 1, "O 2p": 1, "the rest": 98}}, "ground_state": {"method": "r²SCAN", "program": "our DFT code", "energy_above_hull_meV_per_atom": 0, "magnetic_order": "none"}, "notes_on_the_results": {"notes": ["The rest of the states lies in shells that aren't named, such as most elements' outer s, or in no orbital, as between the atoms. At the conduction-band bottom it is so large that the named shells are a poor description. Most metals' empty p shells aren't projected on, so their neighbours' counts and shares take in part of that weight."]}, "run_times": {"this_property": ["Our DFT code, r²SCAN single point with density of states (72 atoms, 3×3×3 k-mesh, 252-point k-mesh for the density of states): 2.9 min on 16 vCPUs (AMD EPYC)."]}}